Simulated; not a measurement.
{"title": "A matched pair for the selective deposition of Ru: Ru(tmm)(CO)₃, with AcOH as the inhibitor, on Co(0001) and on SiO₂", "precursor": "Ru(tmm)(CO)₃ [tricarbonyl(trimethylenemethane)ruthenium]", "inhibitor": "AcOH [acetic acid]", "co-reactant": "H₂ [hydrogen]", "series": ["Selective deposition: Ru(tmm)(CO)₃ [tricarbonyl(trimethylenemethane)ruthenium], after AcOH [acetic acid], on two surfaces. The first is each member in turn, and the second is amorphous SiO₂ with 4.1 OH per nm²", "Selective deposition: each precursor, after AcOH [acetic acid], on two surfaces. The first is bare Co(0001), and the second is amorphous SiO₂ with 4.1 OH per nm²", "Selective deposition: Ru(tmm)(CO)₃ [tricarbonyl(trimethylenemethane)ruthenium], after each inhibitor, on two surfaces. The first is bare Co(0001), and the second is amorphous SiO₂ with 4.1 OH per nm²"], "method": "Plane-wave PAW DFT, on periodic slabs. Learned potentials quenched any glass and proposed the poses and paths, and r²SCAN+rVV10 refined the lowest, so it gives the structures, bond lengths and charges. The other functionals' energies are single points on those structures, with hybrids only where the slab has a gap. A lower pose or path may exist, and only a few sorts of first reaction were searched. On a layer those were up to three sorts at what is left of the surface, and one attack on the inhibitor.", "known_errors": "Such calculations failed our test of whether they predict a measured selectivity. A kinetic rule, which we fixed beforehand, turned their energies into a call of growth on one surface, on the other, or with no selectivity. It was right for 22 of 50 published cases (44%), where always saying “no selectivity” is right for 25. Of the 25 selective cases it got 6 and had 3 backwards, and it called 9 of the other 25 selective. Where all the functionals agreed it was right for 19 of 38. On 24 further cases it got 11, as does that same guess. This tests the slabs, the energies and that rule together, and says nothing of any one energy's accuracy. The simpler comparisons of rates that are given here weren't tested themselves, and neither they nor the methods' agreement should be read as a forecast of whether or where a film grows. Each surface is one small, ideal patch, which is taken to stay as it is. A rate is that of the most reactive site that was found, however scarce, so a face with few such sites can seem as reactive as one with many. Steps, grain boundaries, dirt, later reactions, the precursor's decomposition in the gas and the growth of nuclei are left out, so a ratio of first steps' rates isn't a film's selectivity. This method's transition states missed our check against measurements: r²SCAN+rVV10 put 18 of 19, mostly of small molecules on silicon and metals, lower against the gas than experiments do, and was off by 0.38 eV on average (76% of their mean size, or 3.7 decades in a rate at 250 °C), and rev-vdW-DF2 by 0.30 eV (59%). A second check judged r²SCAN+rVV10's mean errors by pass marks that we fixed beforehand. Its measurements are mostly of small molecules, and its desorptions mostly of weakly bound ones, near 200 K. The 55 free-energy barriers to desorption from metals were 22% off, mostly too high, which passes, but is no better than guessing one value for all (rev-vdW-DF2 was 30% off, mostly too low, and misses). Without Au and Ag r²SCAN+rVV10's error is 32%, which would miss. The 31 on bare oxides and graphite were 18% off, which passes (rev-vdW-DF2 was 29% off, and misses). The 20 prefactors of desorption were 1.5 decades off, mostly too high, which only just passes, but is no better than guessing one value for all. The 16 free-energy barriers to a first reaction on metals were 26% off, mostly too low, which misses (rev-vdW-DF2 was 26% off, mostly too low, and misses). The 14 free-energy barriers to a layer's decomposition on metals were 51% off, mostly too high, which misses, and is no better than guessing one value for all (rev-vdW-DF2 was 50% off, and misses). The worst was four times too high, in a perfect layer that left its fragments no free site, and 3 more layers gave no value. The 10 chances that a precursor reacts at a collision were 4.2 decades off, too high in 8, which misses, and is no better than guessing one value for all (rev-vdW-DF2 was 4.0 decades off, too high in 8, and misses). About half of those references are our estimates from the dose that saturates a face, whereas the calculation is for its best site. The 12 chances that H₂ or CH₄ reacts at a collision with a metal were 1.6 decades off, too high in 12, which passes (rev-vdW-DF2 was 1.0 decades off, too high in 10, and passes). The 43 full layers' densities were 27% off, which misses. On metals the outcome was right for 42 of 43 molecules that react on heating, and 18 of 27 that leave whole, which misses. Another 5 of its slowest cases hadn't ended. No rate was checked for a precursor of Mo, Ru or Hf, on a native oxide, or for any precursor on a layer. The SiO₂ slab isn't in its lowest form. The values here count from the slab as it was prepared, unless they say otherwise.", "definitions": "Energies are electronic ones, in eV, with no zero-point term. A binding energy, a top and a reaction energy count from the surface and the molecule apart, and are negative where they lie lower. A reaction's top is its highest saddle, or what stands in for one, and its products may lie higher still. Its barrier is that top above the whole molecule's bound state, as it's given. No barrier was searched between that state and the gas or a path's start, so the desorption barrier is taken as the binding's size. A reaction's values are those of the site where its path was followed, and its product may lie lower at another. A table of the fastest reaction's rates takes each method's own fastest at each temperature. But on a layer each reaction's way in from the gas was followed too, and gives the top where it's the harder step. A layer's loss counts from the intact layer, with any co-reactant apart. It's that of one of the better-held molecules, so a weaker one may go sooner, and the last ones later. A method that has no value for it is given r²SCAN+rVV10's in the fates. Those and the uptakes are a freshly dosed layer's, before any co-reactant. A star marks what is bound to the surface, and ·H a molecule or ligand that has taken up a hydrogen.", "rates": {"about": "Rates are by transition-state theory, from each named method's energies on r²SCAN+rVV10's structures, with a value for each temperature. The spread is the range of the methods' logarithms. rev-vdW-DF2 and optB88-vdW are close kin, so their agreement shows little. Gases are ideal, with their translation, rigid rotation, symmetry number and spin. Calculated vibrations are r²SCAN+rVV10's harmonic ones, of the whole molecule and of the surface's light atoms that it engages. A small imaginary one counts as real, and any under 50 cm⁻¹ is raised to that. Estimated vibrations come from a rule of ours, which turns a gas's rigid motions into soft vibrations and is fitted to calculated ones, so their prefactors are only typical ones. On 919 calculated states, most of them outside that fit, it misses the free energy's thermal part by 12% on average (about 13-fold in a rate at 280 °C), and by far more with bulky ligands, so it's shifted to match a like calculated state where there is one. For a bulky precursor that is bonded or reacting on an insulator's layer, that shift instead comes from fits of ours to how tightly its structure is held, made on about 4,000 calculated states. With each face left out in turn, they miss those states' thermal part by 5% on average (about threefold in a rate at 250 °C). They're less sure in the most crowded states, and at a top that is no saddle. On a conductor's layer the same fits are used, and are less sure, since they were made on insulators. They're corrected there by half of their mean miss on the clean face, for that precursor or else for others. Every site is taken to cover 0.2 nm², to match the calculated one, to ignore its neighbours and to trap each molecule that strikes it while it's empty. Desorption follows from that by detailed balance. “At once” marks a constant over kT/h, about 10¹³ s⁻¹, where this theory fails and no spread is given. A reaction's rate is how fast an unreacted site is converted for good, if that were its only reaction. A product can fall back until its by-product leaves, or until a further step uses it up, which is assumed to take a second. Only the time that a site spends unreacted is counted, so a rate can exceed that step's. A layer's group that leaves as a molecule counts as lost only once it's in the gas. An H atom that splits off an arriving molecule on a metal is assumed not to return. The rate includes the wait for a molecule, so it can't exceed the collisions, and methods that all reach that limit may still differ on the barrier. Tunnelling, other conformers and a weakly bound molecule's free gliding are left out, so the spread isn't the whole error. These are single steps on an ideal face, and not rates of growth.", "celsius": [150, 250, 350], "pressures_Pa": {"precursor": 10, "inhibitor": 100, "co-reactant": 100}}, "surfaces": {"Co(0001)": {"is": "bare Co(0001)", "work_function_eV": {"r²SCAN+rVV10": 5.11}}, "SiO₂": {"is": "amorphous SiO₂ with 4.1 OH per nm²", "note": "This is one patch of 1.5 nm² of one glass, whose sites differ from each other and from other patches'. It has strained small rings, and hollows about 5 Å deep.", "its_form_here": "These are the values of another form of the surface, 0.02 eV below the prepared one in r²SCAN+rVV10, to which it relaxed once a molecule was taken off.", "slab's_band_edges_from_the_vacuum_eV": {"r²SCAN+rVV10": {"highest_filled": -7.92, "lowest_empty": -1.73}, "HSE06-D3(BJ)": {"highest_filled": -8.86, "lowest_empty": -1.55}}}}, "precursor_on_the_clean_surfaces": {"Co(0001)": {"cell": "0.84 nm², 64 atoms before the gas, 3×3 k-points and 540 eV", "doubts": ["Some of these results are doubtful; see the notes after them."], "whole_molecule": {"held_by": "7 bonds between its C and the face's Co and 4 bonds between its Ru and the face's Co", "shortest_distances_Å": {"its C to the face's Co": 1.92, "its Ru to the face's Co": 2.51}, "its_most_stretched_bond": "Ru–C, by 59%", "bader_charge_of_the_bound_molecule_e": -1.23, "binding_energy_eV": {"r²SCAN+rVV10": -3.01, "rev-vdW-DF2": -2.68, "optB88-vdW": -2.54, "spread": "0.47 eV (16%)"}, "vibrations": "calculated", "desorption": {"log10_prefactor_per_second_at_250_C": 18.6, "log10_rate_constant_per_second": {"r²SCAN+rVV10": [-17.8, -10.9, -6.1], "rev-vdW-DF2": [-13.8, -7.6, -3.4], "optB88-vdW": [-12.2, -6.3, -2.3], "spread": [5.6, 4.6, 3.8]}}}, "fastest_reaction_by_r²SCAN+rVV10_at_250_C": {"equation": "Ru(tmm)(CO)₃ → C₇H₅O₃Ru* + H*, by C–H scission", "doubts": ["Some of these results are doubtful; see the notes after them."], "sort": "scission of one of its C–H bonds", "lengths_at_its_top_Å": {"C–H, parting": 1.73}, "bader_charge_of_the_gas's_atoms_at_its_end_e": -1.85, "reaction_energy_eV": {"r²SCAN+rVV10": -2.9, "rev-vdW-DF2": -2.62, "optB88-vdW": -2.41, "spread": "0.49 eV (17%)"}, "vibrations": "calculated and estimated", "log10_prefactor_per_second_at_250_C": 13.3, "notes_on_the_results": {"doubts": ["By r²SCAN+rVV10 at 250 °C its H could return within a second, so its rate holds only if that H is carried off."]}}, "other_reactions": [{"equation": "Ru(tmm)(CO)₃ → Ru(tmm)(CO)₂* + CO*", "r²SCAN+rVV10": {"reaction_energy_eV": -3.2}, "notes_on_the_results": {"doubts": ["At 250 °C its product mostly falls back."]}}], "notes_on_the_results": {"doubts": ["The bound molecule has a bond far longer than in the gas (Ru–C, by 59%), so it's only loosely called whole. Its binding, and the barriers that count from it, are those of a molecule that has already opened or partly come apart."]}}, "SiO₂": {"cell": "1.45 nm², 101 atoms before the gas, 1×1 k-points and 540 eV", "whole_molecule": {"held_by": "1 hydrogen bond between its O and the face's H", "shortest_distances_Å": {"its O to the face's H": 2.04}, "bader_charge_of_the_bound_molecule_e": 0.04, "binding_energy_eV": {"r²SCAN+rVV10": -0.86, "rev-vdW-DF2": -0.73, "optB88-vdW": -1.06, "HSE06-D3(BJ)": -0.93, "ωB97M-V": -0.89, "spread": "0.33 eV (38%)"}, "vibrations": "calculated", "desorption": {"log10_prefactor_per_second_at_250_C": 17.6, "log10_rate_constant_per_second": {"r²SCAN+rVV10": [8.8, 10.5, 11.6], "rev-vdW-DF2": [10.3, 12.7], "optB88-vdW": [6.3, 8.5, 9.9], "HSE06-D3(BJ)": [7.9, 9.8, 11.0], "ωB97M-V": [8.4, 10.2, 11.4]}}}, "fastest_reaction_by_r²SCAN+rVV10_at_250_C": {"equation": "O–H* + Ru(tmm)(CO)₃ → O–Ru(CO)₃(tmm·H)*", "doubts": ["Some of these results are doubtful; see the notes after them."], "sort": "addition of the face's O–H to its tmm ligand and its Ru", "lengths_at_its_top_Å": {"O–H, parting": 1.51, "H–C, forming": 1.3, "Ru–O, forming": 3.41}, "bader_charge_of_the_gas's_atoms_at_its_end_e": 0.73, "reaction_energy_eV": {"r²SCAN+rVV10": -1.23, "rev-vdW-DF2": -1.05, "optB88-vdW": -1.39, "HSE06-D3(BJ)": -1.19, "ωB97M-V": -1.33, "spread": "0.34 eV (28%)"}, "vibrations": "calculated", "log10_prefactor_per_second_at_250_C": 12.0, "notes_on_the_results": {"doubts": ["By r²SCAN+rVV10 at 250 °C its product mostly falls back, so its rate rests on the assumed further step, and would be higher if that is quicker.", "Its reaction energy is that of a lower form of the product, to which no way was calculated."]}}, "other_reactions": [{"equation": "Ru(tmm)(CO)₃ → Ru(tmm)(CO)₂* + CO", "doubts": ["Some of these results are doubtful; see the notes after them."], "r²SCAN+rVV10": {"reaction_energy_with_the_by_product_in_the_gas_eV": 0.93}, "notes_on_the_results": {"doubts": ["Its saddle is very loose, or another motion's."]}}]}}, "inhibitor_on_the_clean_surfaces": {"Co(0001)": {"cell": "0.84 nm², 64 atoms before the gas, 3×3 k-points and 540 eV", "whole_molecule": {"held_by": "1 bond between its O and the face's Co", "shortest_distances_Å": {"its O to the face's Co": 2.03}, "its_most_stretched_bond": "O–H, by 3%", "bader_charge_of_the_bound_molecule_e": -0.06, "binding_energy_eV": {"r²SCAN+rVV10": -0.87, "rev-vdW-DF2": -0.72, "optB88-vdW": -0.77, "spread": "0.15 eV (17%)"}, "vibrations": "calculated", "desorption": {"log10_prefactor_per_second_at_250_C": 16.5, "log10_rate_constant_per_second": {"r²SCAN+rVV10": [7.0, 8.9, 10.1], "rev-vdW-DF2": [8.8, 10.3, 11.3], "optB88-vdW": [8.2, 9.8, 10.9], "spread": [1.8, 1.4, 1.2]}}}, "fastest_reaction_by_r²SCAN+rVV10_at_250_C": {"equation": "AcOH → OAc* + H*, by O–H scission", "doubts": ["Some of these results are doubtful; see the notes after them."], "sort": "scission of its O–H bond", "lengths_at_its_top_Å": {"O–H, parting": 1.31}, "bader_charge_of_the_gas's_atoms_at_its_end_e": -1.03, "reaction_energy_eV": {"r²SCAN+rVV10": -1.79, "rev-vdW-DF2": -1.4, "optB88-vdW": -1.46, "spread": "0.39 eV (22%)"}, "vibrations": "calculated", "log10_prefactor_per_second_at_250_C": 12.6, "notes_on_the_results": {"doubts": ["Its reaction energy is that of a lower form of the product, to which no way was calculated."]}}, "other_reactions": [{"equation": "AcOH → C₂H₃O₂* + H*, by C–H scission", "doubts": ["Some of these results are doubtful; see the notes after them."], "r²SCAN+rVV10": {"reaction_energy_eV": -1.09}, "notes_on_the_results": {"doubts": ["Its reaction energy is that of a lower form of the product, to which no way was calculated."]}}]}, "SiO₂": {"cell": "1.45 nm², 101 atoms before the gas, 1×1 k-points and 540 eV", "whole_molecule": {"held_by": "2 hydrogen bonds between its O and the face's H and 1 hydrogen bond between its H and the face's O", "shortest_distances_Å": {"its O to the face's H": 1.74, "its H to the face's O": 1.82}, "bader_charge_of_the_bound_molecule_e": 0.03, "binding_energy_eV": {"r²SCAN+rVV10": -1.1, "rev-vdW-DF2": -1.05, "optB88-vdW": -1.18, "HSE06-D3(BJ)": -1.12, "ωB97M-V": -1.06, "spread": "0.13 eV (12%)"}, "vibrations": "calculated", "desorption": {"log10_prefactor_per_second_at_250_C": 17.8, "log10_rate_constant_per_second": {"r²SCAN+rVV10": [5.9, 8.2, 9.7], "rev-vdW-DF2": [6.5, 8.7, 10.1], "optB88-vdW": [4.9, 7.4, 9.0], "HSE06-D3(BJ)": [5.7, 8.0, 9.6], "ωB97M-V": [6.4, 8.6, 10.0], "spread": [1.6, 1.3, 1.1]}}}, "fastest_reaction_by_r²SCAN+rVV10_at_250_C": {"equation": "OH* + AcOH → OAc* + H₂O", "sort": "condensation of its O–H with the face's O–H group", "lengths_at_its_top_Å": {"O–H, parting": 1.17, "Si–O, parting": 1.78, "H–O, forming": 1.22, "Si–O, forming": 1.84}, "reaction_energy_with_the_by_product_in_the_gas_eV": {"r²SCAN+rVV10": 0.02, "rev-vdW-DF2": 0.08, "optB88-vdW": -0.01, "HSE06-D3(BJ)": 0.03, "ωB97M-V": -0.02, "spread": "0.10 eV"}, "the_same_with_the_product_settled_to_a_lower_form_which_the_rates_do_not_use_eV": {"r²SCAN+rVV10": -0.14, "rev-vdW-DF2": -0.14, "optB88-vdW": -0.2, "HSE06-D3(BJ)": -0.17, "ωB97M-V": -0.16, "spread": "0.06 eV (43%)"}, "desorption_barrier_of_the_by_product_eV": {"r²SCAN+rVV10": 0.55, "rev-vdW-DF2": 0.53, "optB88-vdW": 0.59, "HSE06-D3(BJ)": 0.54, "ωB97M-V": 0.48, "spread": "0.11 eV (20%)"}, "vibrations": "calculated", "log10_prefactor_per_second_at_250_C": 12.2}, "other_reactions": [{"equation": "AcOH → OAc* + H*, by O–H scission, opening one of the face's Si–O bonds", "doubts": ["Its top is the highest structure on the lowest way through all that DFT's search calculated, and may be no true saddle.", "Some of these results are doubtful; see the notes after them."], "r²SCAN+rVV10": {"reaction_energy_eV": -0.92}, "notes_on_the_results": {"doubts": ["At 250 °C its product mostly falls back.", "Its top has no imaginary vibration among the atoms that were moved, so it's very flat, or needs more of the face to move."]}}]}}, "inhibitor_layers": {"Co(0001)": {"form": "a layer of C₂H₃O₂ from AcOH, held by O–Co bonds (AcOH → C₂H₃O₂* + ½ H₂)", "molecules_in_the_cell": 10, "molecules_per_nm2": 6.8, "height_Å": 4.5, "bonds_to_the_face": {"O–Co": {"for_each_molecule": 2.7, "mean_Å": 2.07}}, "share_of_the_face_hidden_from_above": 0.98, "widest_opening_from_above_Å": 0.8, "widest_opening_with_one_missing_Å": 2.3, "energy_of_adding_the_first_eV": {"r²SCAN+rVV10": -1.2, "rev-vdW-DF2": -0.88, "optB88-vdW": -0.98, "spread": "0.32 eV (27%)"}, "loss_by_heat": {"equation": "C₂H₃O₂* → C₂H₃O* + O*", "doubts": ["An acid's layer on a metal may also decompose by C–H scission, which wasn't searched, and so may go far sooner than this.", "Some of these results are doubtful; see the notes after them."], "reaction_energy_eV": {"r²SCAN+rVV10": 1.1, "rev-vdW-DF2": 0.98, "optB88-vdW": 1.02, "spread": "0.12 eV (11%)"}, "vibrations": "calculated and estimated", "log10_rate_of_crossing_its_top_per_molecule_per_second": {"r²SCAN+rVV10": [-1.2, 1.5, 3.4], "rev-vdW-DF2": [1.4, 3.6, 5.2], "optB88-vdW": [0.6, 3.0, 4.7], "spread": [2.6, 2.1, 1.8]}, "notes_on_the_results": {"doubts": ["By r²SCAN+rVV10 at 250 °C its product mostly falls back, so its rate of crossing is an upper limit on its decomposing by this path.", "In C₂H₃O₂* → C₂H₃O* + O* nothing was followed to the gas. Its products lie where the path ended, which may be far above their lowest places. So the molecule may decompose nearly as fast as it crosses that top."]}}}, "SiO₂": {"form": "a layer of C₂H₃O₂ from AcOH, held by O–Si bonds, in place of some of the face's OH (AcOH + OH* → C₂H₃O₂* + H₂O)", "molecules_in_the_cell": 5, "molecules_per_nm2": 3.4, "height_Å": 2.2, "bonds_to_the_face": {"O–Si": {"for_each_molecule": 1.0, "mean_Å": 1.65}}, "hydrogen_bonds": {"the face's O–H to its O": {"for_each_molecule": 0.2, "mean_Å": 1.73}}, "share_of_the_face_hidden_from_above": 0.6, "widest_opening_from_above_Å": 4.5, "widest_opening_with_one_missing_Å": 7.0, "face's_protons_left_in_the_cell": {"O–H": 1}, "energy_of_adding_the_first_eV": {"r²SCAN+rVV10": -0.14, "rev-vdW-DF2": -0.14, "optB88-vdW": -0.2, "HSE06-D3(BJ)": -0.17, "ωB97M-V": -0.16, "spread": "0.06 eV (43%)"}, "loss_by_heat": {"equation": "C₂H₃O₂* + H* → AcOH", "doubts": ["Some of these results are doubtful; see the notes after them."], "reaction_energy_with_the_by_product_in_the_gas_eV": {"r²SCAN+rVV10": 1.58, "rev-vdW-DF2": 1.35, "optB88-vdW": 1.54, "HSE06-D3(BJ)": 1.57, "ωB97M-V": 1.6, "spread": "0.25 eV (16%)"}, "vibrations": "calculated", "log10_rate_per_molecule_per_second": {"r²SCAN+rVV10": [0.2, 3.3, 5.2], "rev-vdW-DF2": [2.6, 4.8, 6.3], "optB88-vdW": [0.8, 3.9, 5.8], "HSE06-D3(BJ)": [0.0, 2.8, 4.6], "ωB97M-V": [0.0, 3.3, 5.2], "spread": [2.6, 2.0, 1.7]}, "notes_on_the_results": {"doubts": ["The step C₂H₃O₂* + H* → AcOH uses up a cell's 1 remaining acidic H, so by itself it can take at most 1 of its 5 molecules, and only thins the layer.", "The layer is crowded, in that its weakest molecule gains 0.3 eV less than a lone one in r²SCAN+rVV10. Any one molecule's loss can relieve that, so a fast loss may only thin the layer."]}}, "loss_by_H₂": {"equation": "C₂H₃O₂* + H₂ → AcOH + H*", "doubts": ["Some of these results are doubtful; see the notes after them."], "reaction_energy_with_the_by_product_in_the_gas_eV": {"r²SCAN+rVV10": 1.15, "rev-vdW-DF2": 1.04, "optB88-vdW": 1.22, "HSE06-D3(BJ)": 1.04, "ωB97M-V": 1.14, "spread": "0.18 eV (16%)"}, "vibrations": "calculated", "log10_rate_per_molecule_per_second": {"r²SCAN+rVV10": [-16.6, -12.8, -10.3], "rev-vdW-DF2": [-16.5, -12.8, -10.2], "optB88-vdW": [-17.3, -13.4, -10.8], "HSE06-D3(BJ)": [-16.8, -13.0, -10.4], "ωB97M-V": [-18.7, -14.5]}, "notes_on_the_results": {"doubts": ["The layer is crowded, in that its weakest molecule gains 0.3 eV less than a lone one in r²SCAN+rVV10. Any one molecule's loss can relieve that, so a fast loss may only thin the layer."]}}}}, "precursor_on_a_full_layer": {"Co(0001)": {"note": "These take the layer as given, though r²SCAN+rVV10 doesn't show it to stay at 250 or 350 °C.", "cell": "1.47 nm², with 182 atoms in the slab and its layer, 2×2 k-points and a cutoff of 540 eV", "whole_molecule": {"held_by": "no bond or hydrogen bond, going by distances", "shortest_distances_Å": {"its O to an inhibitor's H": 2.67}, "height_of_its_Ru_above_the_undisturbed_layer's_highest_heavy_atom_Å": 3.9, "bader_charge_of_the_bound_molecule_e": -0.01, "binding_energy_eV": {"r²SCAN+rVV10": -0.33, "rev-vdW-DF2": -0.42, "optB88-vdW": -0.58, "spread": "0.25 eV (76%)"}, "vibrations": "estimated", "desorption": {"log10_rate_constant_per_second": {"r²SCAN+rVV10": ["at once", "at once", "at once"], "rev-vdW-DF2": ["at once", "at once", "at once"], "optB88-vdW": [11.9, 13.0, "at once"]}}}, "other_reactions": [{"equation": "Ru(tmm)(CO)₃ → C₇H₅O₃Ru* + H*, by C–H scission", "doubts": ["Some of these results are doubtful; see the notes after them."], "r²SCAN+rVV10": {"reaction_energy_eV": 2.14}, "notes_on_the_results": {"doubts": ["Its saddle wasn't followed down to the reactants and the products.", "The search moved inhibitors by up to 2.2 Å across the face, and the energies include that. No barrier to those moves was calculated, so the layer may block more than this shows."]}}]}, "SiO₂": {"note": "These take the layer as given, though r²SCAN+rVV10 doesn't show it to stay at 150 or 250 or 350 °C.", "cell": "1.45 nm², with 126 atoms in the slab and its layer, 1×1 k-points and a cutoff of 540 eV", "whole_molecule": {"held_by": "no bond or hydrogen bond, going by distances", "shortest_distances_Å": {"its C to an inhibitor's O": 3.03}, "height_of_its_Ru_above_the_undisturbed_layer's_highest_heavy_atom_Å": 0.7, "bader_charge_of_the_bound_molecule_e": 0.01, "binding_energy_eV": {"r²SCAN+rVV10": -0.61, "rev-vdW-DF2": -0.54, "optB88-vdW": -0.8, "HSE06-D3(BJ)": -0.64, "ωB97M-V": -0.66, "spread": "0.26 eV (43%)"}, "vibrations": "estimated", "desorption": {"log10_prefactor_per_second_at_250_C": 17.6, "log10_rate_constant_per_second": {"r²SCAN+rVV10": [11.6, 12.8, "at once"], "rev-vdW-DF2": [12.5, "at once", "at once"], "optB88-vdW": [9.4, 12.0], "HSE06-D3(BJ)": [11.2, 12.4, "at once"], "ωB97M-V": [12.3, "at once"]}}}, "fastest_reaction_by_r²SCAN+rVV10_at_250_C": {"equation": "[C₂H₃O₂]* + Ru(tmm)(CO)₃ → [C₂H₃O₂]Ru(tmm)(CO)₂* + CO, where the inhibitor's group is in square brackets", "doubts": ["Some of these results are doubtful; see the notes after them."], "sort": "an attack at a lone pair of the inhibitor's O", "lengths_at_its_top_Å": {"Ru–C, parting": 2.78, "Ru–O, forming": 2.63}, "reaction_energy_with_the_by_product_in_the_gas_eV": {"r²SCAN+rVV10": 0.91, "rev-vdW-DF2": 0.96, "optB88-vdW": 0.74, "HSE06-D3(BJ)": 0.88, "ωB97M-V": 0.65, "spread": "0.31 eV (34%)"}, "desorption_barrier_of_the_by_product_eV": {"r²SCAN+rVV10": 0.15, "rev-vdW-DF2": 0.15, "optB88-vdW": 0.23, "HSE06-D3(BJ)": 0.18, "ωB97M-V": 0.17, "spread": "0.08 eV (53%)"}, "vibrations": "estimated", "log10_prefactor_per_second_at_250_C": 13.5, "notes_on_the_results": {"doubts": ["Its saddle wasn't followed down to the reactants and the products."]}}, "other_reactions": [{"equation": "O–H* + Ru(tmm)(CO)₃ → O–Ru(CO)₃(tmm·H)*", "doubts": ["Some of these results are doubtful; see the notes after them."], "notes_on_the_results": {"doubts": ["At 250 °C its product mostly falls back.", "Its saddle wasn't followed down to the reactants and the products.", "Other bonds changed too, or an inhibitor was pushed up, and the energies include that."]}}]}}, "precursor_on_a_layer_with_one_molecule_missing": {"Co(0001)": {"note": "These take the layer as given, though r²SCAN+rVV10 doesn't show it to stay at 250 or 350 °C.", "cell": "1.47 nm², with 175 atoms in the slab and its layer, 2×2 k-points and a cutoff of 540 eV", "whole_molecule": {"held_by": "no bond or hydrogen bond, going by distances", "shortest_distances_Å": {"its C to an inhibitor's H": 2.68}, "height_of_its_Ru_above_the_undisturbed_layer's_highest_heavy_atom_Å": 2.5, "bader_charge_of_the_bound_molecule_e": -0.02, "binding_energy_eV": {"r²SCAN+rVV10": -0.5, "rev-vdW-DF2": -0.6, "optB88-vdW": -0.86, "spread": "0.36 eV (72%)"}, "vibrations": "estimated", "desorption": {"log10_rate_constant_per_second": {"r²SCAN+rVV10": [12.9, "at once", "at once"], "rev-vdW-DF2": [12.8, "at once"], "optB88-vdW": [8.6, 10.4, 11.5]}}}, "fastest_reaction_by_r²SCAN+rVV10_at_250_C": {"equation": "Ru(tmm)(CO)₃ → C₇H₅O₃Ru* + H*, by C–H scission", "doubts": ["Some of these results are doubtful; see the notes after them."], "sort": "scission of one of its C–H bonds", "lengths_at_its_top_Å": {"C–H, parting": 1.67}, "reaction_energy_eV": {"r²SCAN+rVV10": 0.29, "rev-vdW-DF2": 0.74, "optB88-vdW": 0.6, "spread": "0.45 eV (155%)"}, "vibrations": "estimated", "log10_prefactor_per_second_at_250_C": 11.9, "notes_on_the_results": {"doubts": ["By r²SCAN+rVV10 at 250 °C its H could return within a second, so its rate holds only if that H is carried off.", "Its saddle wasn't followed down to the reactants and the products.", "The search moved inhibitors by up to 2.6 Å across the face, and the energies include that. No barrier to those moves was calculated, so the layer may block more than this shows."]}}}, "SiO₂": {"note": "These take the layer as given, though r²SCAN+rVV10 doesn't show it to stay at 150 or 250 or 350 °C.", "cell": "1.45 nm², with 121 atoms in the slab and its layer, 1×1 k-points and a cutoff of 540 eV", "whole_molecule": {"held_by": "no bond or hydrogen bond, going by distances", "shortest_distances_Å": {"its O to an inhibitor's C": 2.84}, "height_of_its_Ru_above_the_undisturbed_layer's_highest_heavy_atom_Å": 0.1, "bader_charge_of_the_bound_molecule_e": 0.0, "binding_energy_eV": {"r²SCAN+rVV10": -0.65, "rev-vdW-DF2": -0.53, "optB88-vdW": -0.79, "HSE06-D3(BJ)": -0.65, "ωB97M-V": -0.69, "spread": "0.26 eV (40%)"}, "vibrations": "estimated", "desorption": {"log10_prefactor_per_second_at_250_C": 17.6, "log10_rate_constant_per_second": {"r²SCAN+rVV10": [11.2, 12.4, "at once"], "rev-vdW-DF2": [12.6, "at once", "at once"], "optB88-vdW": [9.5, 11.0, 12.1], "HSE06-D3(BJ)": [11.1, 12.4, "at once"], "ωB97M-V": [10.6, 12.0, 12.9], "spread": [3.1, null, null]}}}, "fastest_reaction_by_r²SCAN+rVV10_at_250_C": {"equation": "O–H* + Ru(tmm)(CO)₃ → O–Ru(CO)₃(tmm·H)*", "doubts": ["Some of these results are doubtful; see the notes after them."], "sort": "addition of the face's O–H to its tmm ligand and its Ru", "lengths_at_its_top_Å": {"O–H, parting": 1.6, "H–C, forming": 1.23, "Ru–O, forming": 2.99}, "reaction_energy_eV": {"rev-vdW-DF2": -0.29, "optB88-vdW": -0.68, "HSE06-D3(BJ)": -0.39, "ωB97M-V": -0.5}, "vibrations": "calculated and estimated", "log10_prefactor_per_second_at_250_C": 12.5, "notes_on_the_results": {"doubts": ["By r²SCAN+rVV10 at 250 °C its product mostly falls back, so its rate rests on the assumed further step, and would be higher if that is quicker."]}}, "other_reactions": [{"equation": "Ru(tmm)(CO)₃ → Ru(tmm)(CO)₂* + CO", "r²SCAN+rVV10": {"reaction_energy_with_the_by_product_in_the_gas_eV": 1.31}}, {"equation": "[C₂H₃O₂]* + Ru(tmm)(CO)₃ → [C₂H₃O₂]Ru(tmm)(CO)₂* + CO, where the inhibitor's group is in square brackets", "doubts": ["Some of these results are doubtful; see the notes after them."], "r²SCAN+rVV10": {"reaction_energy_with_the_by_product_in_the_gas_eV": 0.98}, "notes_on_the_results": {"doubts": ["Its saddle wasn't followed down to the reactants and the products."]}}]}}, "comparison": {"about": "These are calculated steps on ideal slabs, and no forecast of whether or where a film grows, even where the methods agree. A rule that we built on such steps called 22 of 50 published cases of selective deposition rightly (44%), where always saying “no selectivity” gets 25. What follows comes from the same states as the rates above. The precursor's uptake is how often an empty site gains it for at least a second. Where the bound molecule stays that long, every collision is assumed to count, less any that a calculated saddle before that state turns back. Otherwise it's the collisions times the chance of its likeliest reaction that leaves its central atom there. It has a range where a product can fall back or carry that atom off, or where the whole molecule, if it ignored its neighbours, would fill most sites but leaves within a second, as the further step that uses that state up takes a second or no time. Where r²SCAN+rVV10 has a by-product leave within that second, its calculated exit is the further step, and gives no range. By our own criterion the inhibitor stays where a lone molecule takes the layer's form within 100 s at 100 Pa, and then can't return to the gas within a second. A form that loses an H to a metal, or an acidic one to a bare metallic nitride's N or a metal's adsorbed O (whose hop to the metal is assumed), stays instead unless it's over 0.2 eV uphill in free energy, with that H adsorbed or gone as H₂ at 0.1 Pa, and always where we lack the H's energy. The layer is then taken to be complete, unless heat removes one of its molecules, or takes one over the top of a scission on a metal (other than a β hydrogen's), within a second, which may only thin it, and the precursor then has no rate. Nor has it where a form that wouldn't last crosses such a top, or loses one of two fragments other than H, sooner than it returns to the gas. Otherwise, where no form stays the surface is taken to be clean, though a few molecules may still break there, and where only another form does, whose layer wasn't calculated, the precursor has no rate. A layer is full by our own cut-off on what a further molecule gains, and a missing molecule's site is as it was before the inhibitor came. Further bonds, cross-links and reactions of a molecule's leftover ligands are left out, and only a few sorts of loss were searched. A form that has given off a by-product is assumed not to return, though on a hydroxylated oxide it might, by taking a neighbouring OH's proton.", "the_inhibitor's_fate": {"Co(0001)": {"note": "These leave out a possible way of decomposing, which wasn't searched.", "r²SCAN+rVV10": ["stays", "thins or decomposes", "thins or decomposes"], "rev-vdW-DF2": ["may decompose", "thins or decomposes", "thins or decomposes"], "optB88-vdW": ["may decompose", "thins or decomposes", "thins or decomposes"]}, "SiO₂": {"r²SCAN+rVV10": ["is thinned by heat", "is thinned by heat", "is thinned by heat"], "rev-vdW-DF2": ["is thinned by heat", "is thinned by heat", "is thinned by heat"], "optB88-vdW": ["is thinned by heat", "is thinned by heat", "is thinned by heat"], "HSE06-D3(BJ)": ["stays", "is thinned by heat", "is thinned by heat"], "ωB97M-V": ["is thinned by heat", "is thinned by heat", "is thinned by heat"]}}, "log10_of_the_precursor's_uptake_on_Co(0001)_over_that_on_SiO₂": {"without the inhibitor": {"r²SCAN+rVV10": [7.6, 8.0, "7.0 to 9.6"], "rev-vdW-DF2": [8.5, "7.9 to 9.6", "7.5 to 11.0"], "optB88-vdW": [4.5, "4.7 to 6.4", "4.8 to 8.3"], "spread": [4.0, 3.3, 2.7]}}, "at_250_C": {"the inhibitor": "By r²SCAN+rVV10, on Co(0001) the inhibitor thins or decomposes, and on SiO₂ it is thinned by heat. On Co(0001) heat breaks up a better-held molecule of the layer in very roughly 10^-2 s (C₂H₃O₂* → C₂H₃O* + O*, +1.1 eV), though its fragments may rejoin. What that leaves can differ from the calculated gap. On SiO₂ heat removes a better-held molecule of the layer in about 10^-3 s (C₂H₃O₂* + H* → AcOH, +1.6 eV), but that uses up the acidic H, and so only thins it. What that leaves can differ from the calculated gap.", "without the inhibitor": "By r²SCAN+rVV10, on Co(0001) the precursor binds by 3.0 eV and stays, and is assumed to be taken up at every collision, which is an upper limit, as any barrier on its way in is left out. On Co(0001) its bound state already has a bond far longer than in the gas, and so is partly reacted. On SiO₂ the precursor is taken up by reacting (O–H* + Ru(tmm)(CO)₃ → O–Ru(CO)₃(tmm·H)*), at about 10^-4 s⁻¹. Its calculated uptake is at least tenfold faster on Co(0001) by all 3 methods."}}}